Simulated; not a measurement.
{"formula": "LaGaO3", "space_group": "Pnma", "property": "band gap under pressure", "method": {"name": "r²SCAN, from cells of slightly less and more volume with the shape and atoms relaxed, at 0 K", "program": "dft", "known_error": "In our tests of r²SCAN on nine mostly stiff crystals without moments, the gap's dE/d ln V was on average 1.0 eV from the measured one and its dE/dP 7 meV per GPa, though a soft crystal's error per GPa can be many times that."}, "notes": ["The remaining notes are on the crystal's structure and ground state.", "The gap in r²SCAN is typically 20 to 30% too narrow, by our tests."], "caution": "Some of these results are doubtful; see the notes after them.", "values": {"gap_slope_with_pressure_meV_per_GPa": null, "gap_slope_with_log_volume_eV": null, "least_direct_gap_slope_with_log_volume_eV": null, "hydrostatic_bulk_modulus_GPa": 178}, "measured": ["The measured bulk modulus is 172 GPa, from the unit cell's compression (quoted by Ardit, Journal of Physics and Chemistry of Solids, 2015).", "Crystals usually soften as they warm, so a modulus that is measured at room temperature tends to lie below the true one at 0 K.", "Measured: bulk modulus 165 GPa (second-order Birch-Murnaghan fit to published V-P data)."], "structure": {"cell": {"a": 5.501, "b": 7.782, "c": 5.522}, "sites": [["La", "4c", 0.0203, 0.25, 0.4947], ["Ga", "4a", 0, 0, 0], ["O", "4c", -0.0086, 0.25, 0.9307], ["O", "8d", 0.2261, 0.5371, 0.7267]], "relaxed_in": "r²SCAN", "starting_structure": "a measured one from the Crystallography Open Database"}, "ground_state": {"method": "r²SCAN", "program": "dft", "energy_above_hull_meV_per_atom": 0, "band_gap_eV": 4.39, "magnetic_order": "none"}, "notes_on_the_results": {"notes": ["With 2% less and more volume (steps of 0.02 in ln V), and the shape and atoms relaxed, the pressure changes by +3.73 and −3.40 GPa, which is a bulk modulus of 178 GPa. Each 1% of volume changes a by 0.39%, b by 0.38% and c by 0.23%.", "The r²SCAN gap changes by +168 meV when squeezed and by −207 meV when stretched. Those make no single slope. The squeezed side alone gives a dE/d ln V of −8.39 eV and the stretched side −10.35, and neither counts as a result.", "The least direct gap changes by +144 meV when squeezed and by −193 meV when stretched. Those make no single slope. The squeezed side alone gives a dE/d ln V of −7.18 eV and the stretched side −9.66, and neither counts as a result."]}, "run_times": {"this_property": ["r²SCAN relaxation in a fixed cell, 6 runs (20 atoms, 150 k-points): from 12 s (1 step) to 82 s (5 steps) on 16 vCPUs, summing to 3.3 min.", "r²SCAN single point with band energies, 2 runs (20 atoms, 36 k-points): 6 s (bands at 45 k-points) and 9 s (bands at 55 k-points) on 16 vCPUs.", "r²SCAN single point with band energies (20 atoms, 36 k-points, bands at 41 k-points): 12 s on 4 vCPUs (AMD EPYC).", "Together these used 57 vCPU-minutes."]}}